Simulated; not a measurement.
{"formula": "HfRhGa", "space_group": "P-62m", "property": "dilute substitutional solute", "of": {"solute": "Cu"}, "method": {"name": "r²SCAN supercell, relaxed in a fixed cell and corrected for its strain", "program": "dft", "known_error": "In pure non-magnetic metals, plain r²SCAN missed 22 measured heats of solution by 0.13 eV on average and up to 0.5, 32 changes of volume by 0.6 Å³ and up to 3.8, with transition metals' the worst, and 18 bindings with a vacancy by 0.07 eV and up to 0.2, and all three heats at saturation were 0.3 to 0.7 eV too high; no compound was checked."}, "notes": ["One atom of Cu took the place of one of Rh or Ga or Hf in a supercell of 54 atoms that repeats every 9.7 Å, and the atoms were relaxed in the fixed cell. Each of four unlike sites was calculated.", "An element's sites are numbered in the order in which the structure lists them.", "The values leave out spin–orbit coupling."], "values": {"replaces": "Rh", "site": ["Rh", "1a", 0, 0, 0], "heat_of_solution_from_its_element_eV": -0.36, "chemical_potential_of_the_replaced_atom_for_that_heat_from_its_element_eV": -1.41, "heat_of_solution_at_saturation_eV": -0.17, "change_of_volume_Å3_per_solute_atom": -1.4}, "structure": {"cell": {"a": 7.28, "c": 3.237}, "sites": [["Hf", "3f", 0.3894, 0, 0], ["Rh", "1a", 0, 0, 0], ["Rh", "2d", "1/3", "2/3", 0.5], ["Ga", "3g", 0.7239, 0, 0.5]], "relaxed_in": "r²SCAN", "starting_structure": "a calculated one from the Materials Project"}, "ground_state": {"method": "r²SCAN", "program": "dft", "energy_above_hull_meV_per_atom": 0, "magnetic_order": "none"}, "notes_on_the_results": {"notes": ["Its heat of solution on Rh1 is −0.36 eV, counted from fcc Cu (space group Fm-3m), so dissolving it gives off heat. That is for the growth of the host that favours the solute most, with a chemical potential, counted from the element at 0 K, of −1.41 eV for Rh, in equilibrium with solid HfGa (structure by analogy). The heat would be −0.14 eV on Rh2, 0.56 eV on Ga and 1.37 eV on Hf, in the growth that favours each. So those differences needn't be site preferences. The Cu prefers the site of Rh1 to that of Ga by 1.24 eV where the host is grown poorest in Rh, the site of Rh1 to that of Ga by 0.80 eV where it is poorest in Ga, and the site of Rh1 to that of Ga by 1.12 eV where it is poorest in Hf. At saturation the heat on Rh1 is −0.17 eV, with chemical potentials, counted from the elements at 0 K, of −0.08 eV for Cu and −1.30 eV for Rh, in equilibrium with solid HfCuGa from Alexandria. That heat depends on how stable solid HfCuGa really is, for which only a predicted structure was used. With little or no cost even then, it may dissolve far beyond the dilute limit, or form a compound that isn't listed.", "With the Cu on Rh1, relaxing moves the nearest atoms: 6 Ga by up to 0.12 Å inwards; 3 Hf by 0.08 Å outwards. The Cu ends 0.17 Å off the site, and as nearest neighbours has 6 Ga at 2.48 to 2.57 Å and 3 Hf at 2.92 Å. By the cell's stress and the host's bulk modulus, each atom of Cu would shrink the crystal by 1.4 Å³, or 8% of a mean atom's volume. The solute is set against the supercell relaxed without it, which lies 0.19 eV under the undistorted crystal. The Cu has next to no moment.", "On Rh2 the Cu would change the volume by −1.7 Å³, and has 3 Ga at 2.60 Å and 6 Hf at 2.80 Å. On Ga it would change the volume by −2.0 Å³, and has 4 Rh at 2.66 to 2.69 Å and 6 Hf at 2.88 to 2.97 Å. On Hf it would change the volume by −6.6 Å³, and has 5 Rh at 2.76 to 2.82 Å, 6 Ga at 2.76 to 2.98 Å and 2 Hf at 3.16 to 3.20 Å.", "No site between the atoms was calculated. Each cell was relaxed again after the Cu had been pushed 0.3 Å off its place, so that no symmetry could hold it. That gained no more than 0.02 eV. A lower form may still have been missed. Zero-point motion and the entropy of vibrations are left out."]}, "run_times": {"this_property": ["Choice of a supercell: 2 s on 16 vCPUs (AMD EPYC).", "r²SCAN single point (9 atoms, 1,050 k-points): 36 s on 16 vCPUs (AMD EPYC).", "r²SCAN single point, 13 runs: from 31 s (9 atoms, 1,050 k-points) to 4.7 min (54 atoms, 175 k-points) on 16 vCPUs, summing to 33 min.", "r²SCAN relaxation in a fixed cell, 12 runs (54 atoms, 3×3×3 k-mesh): from 45 s (5 steps) to 2.5 min (7 steps) on 16 vCPUs, summing to 21 min.", "Together these used 15 vCPU-hours.", "Its runs, timed or not, include those on the perfect crystal, but not any shared ones behind its elements' energies and its competing phases."]}}